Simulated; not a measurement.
{"formula": "ScNbFe2", "space_group": "P4/mmm", "property": "Bader charges", "method": {"name": "r²SCAN, with Bader's analysis of the density", "program": "our DFT code", "known_error": "In our tests on over 100 crystals, our DFT code's and VASP's mean charges of an element differed by 0.01 e in the median, and by about 0.3 e at most, in perchlorates, where our DFT code's match a calculation with all the electrons."}, "notes": ["A Bader charge is not an oxidation state: in a salt it's usually smaller, and in an alloy it also counts how the atoms share the space.", "Our own script averages the atoms' charges, and gives any maximum of the density on a bond between two like atoms of a non-metal or metalloid to those atoms.", "Electrons between the atoms, as in an electride, count as an atom's unless the density has a maximum there.", "The remaining notes are on the crystal's structure and ground state.", "r²SCAN puts the magnetic metals Cr, Fe and Co too low in energy beside many of their compounds, so one that has been made can seem unstable, most of all where that element is among its competing phases.", "r²SCAN can give a metal moments that are too large, or that the real one lacks, and can choose the wrong order."], "values": {"mean_charges_e": {"Sc": 1.41, "Nb": 0.79, "Fe": -1.1}, "mean_basin_volumes_Å3": {"Sc": 10.8, "Nb": 14.5, "Fe": 17.2}}, "structure": {"cell": {"a": 3.098, "c": 6.208}, "sites": [["Sc", "1a", 0, 0, 0], ["Nb", "1b", 0, 0, 0.5], ["Fe", "2h", 0.5, 0.5, 0.2717]], "relaxed_in": "r²SCAN", "starting_structure": "a calculated one from the Alexandria database"}, "ground_state": {"method": "r²SCAN", "program": "our DFT code", "energy_above_hull_meV_per_atom": 160, "magnetic_order": "antiferromagnetic"}, "run_times": {"this_property": ["Our DFT code, r²SCAN single point with Bader charges (4 atoms, 3,388 k-points, spin-polarised): 1.9 min on 4 vCPUs (AMD EPYC)."]}}